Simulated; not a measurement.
{"formula": "Rb2SnTe5", "space_group": "I4/mcm", "property": "orbital make-up of the electronic states", "method": {"name": "r²SCAN+rVV10, with Löwdin's projections of the states", "program": "our DFT code", "known_error": "In our tests on 61 crystals, our DFT code and VASP agreed within 0.05 eV on a centre and 1 point on a share nine times in ten, but another choice of orbitals often changes a share by 10 to 60% of itself, and typically moves a centre by 0.1 eV, or by 0.3 for an early metal's d and 0.7 for a metal's p."}, "notes": ["Our DFT code projects the states on free atoms' orbitals, made orthogonal by Löwdin's method, and our own script averages over energy, so counts and shares are approximate.", "A shell's centre is the mean energy of the middle 80% of its filled states, over all its element's atoms, and its marks are the means around their 10% and 90% points. Its count includes its share of the bonds, so a formally empty shell has one too.", "Energies are from the valence-band top, and states are counted down to −17 eV. A shell may have gaps between its marks, so its centre is a mean and needn't be a level. Weight in a distant band can pull a mark far out, and the centre too.", "The shares of the highest filled and the lowest empty state are means over any states that are degenerate with them. Those within 0.3 eV can differ, since a flatter band nearby can outweigh that state.", "The rest of the states lies in shells that aren't named, such as most elements' outer s, or in no orbital, as between the atoms. Most metals' empty p shells aren't projected on, so their neighbours' counts and shares take in part of that weight.", "These states are calculated without spin–orbit coupling, which would split Rb 4p, Sn 5p and Te 5p.", "The remaining notes are on the crystal's structure and ground state.", "Without spin–orbit coupling, a narrow gap in r²SCAN+rVV10 of a compound of Sb, Te, Hg or Tl can be too wide as well as too narrow."], "values": {"filled_shells": {"Rb 4p": {"electrons_per_atom": 6.0, "centre_eV": -11.17, "lower_mark_eV": -11.6, "upper_mark_eV": -10.6}, "Sn 5s": {"electrons_per_atom": 1.4, "centre_eV": -7.73, "lower_mark_eV": -11.9, "upper_mark_eV": -6.1}, "Sn 5p": {"electrons_per_atom": 2.3, "centre_eV": null, "lower_mark_eV": null, "upper_mark_eV": -2.0}, "Te 5s": {"electrons_per_atom": 1.9, "centre_eV": -10.6, "lower_mark_eV": -12.3, "upper_mark_eV": -6.8}, "Te 5p": {"electrons_per_atom": 4.4, "centre_eV": -2.04, "lower_mark_eV": -4.7, "upper_mark_eV": -0.4}}, "shares_within_0.3_eV_of_the_valence_band_top_percent": {"Te 5p": 94, "Te 5s": 2, "Sn 5p": 1, "the rest": 3}, "shares_within_0.3_eV_of_the_conduction_band_bottom_percent": {"Te 5p": 68, "Sn 5s": 22, "Te 5s": 3, "Sn 5p": 1, "the rest": 6}, "shares_of_the_highest_filled_state_percent": {"Te 5p": 83, "Te 5s": 12, "Sn 5p": 3, "the rest": 2}, "shares_of_the_lowest_empty_state_percent": {"Te 5p": 58, "Sn 5s": 32, "Te 5s": 3, "the rest": 7}}, "structure": {"cell": {"a": 8.676, "c": 15.517}, "sites": [["Rb", "4a", 0, 0, 0.25], ["Rb", "4c", 0, 0, 0], ["Sn", "4b", 0, 0.5, 0.25], ["Te", "4d", 0, 0.5, 0], ["Te", "16l", 0.1769, 0.6769, 0.1369]], "relaxed_in": "r²SCAN+rVV10", "starting_structure": "a calculated one from the Materials Project"}, "ground_state": {"method": "r²SCAN+rVV10", "program": "our DFT code", "energy_above_hull_meV_per_atom": 0, "magnetic_order": "none"}, "notes_on_the_results": {"notes": ["Part of Sn 5p lies far down, among the s bands, which pull its lower mark down to −11.0 eV, and can pull its centre too, which comes out at −4.25 eV, so neither is given as a value.", "The highest energy at which Rb 4p holds most of the states is −10.77 eV, with no empty range between that and the next filled states.", "The remaining notes are on the crystal's structure and ground state.", "The crystal's relaxation began in space group I4cm with 16 atoms in the primitive cell, and ended within 0.03 Å of the higher symmetry of space group I4/mcm."]}, "run_times": {"this_property": ["Our DFT code, r²SCAN+rVV10 single point with density of states (16 atoms, 4×4×4 k-mesh, 8×8×8 k-mesh for the density of states): 96 s on 16 vCPUs (AMD EPYC)."]}}